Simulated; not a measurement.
{"formula": "NaB(OH)4", "space_group": "P2_12_12_1", "property": "large polarons", "method": {"name": "r²SCAN, by Fröhlich's model and Feynman's solution of it, from the band masses, the Born charges and the vibrations at Γ", "program": "dft", "known_error": "In our tests on six simple semiconductors and halides, the electrons' coupling lay within 20% of the value that follows from measurements in five (listed by Devreese, arXiv:cond-mat/0004497) and was half of it in CuCl (whose measured phonon we took from memory), and holes, edges of d or f bands and compounds of Pb, Bi or Po weren't tested."}, "notes": ["Masses are in electron masses, at the polar phonons' energy from each band edge, and α is the Fröhlich coupling. The model leaves out short-range forces, which can trap a carrier whatever its α.", "Here k is in the reciprocal vectors of the cell that is given.", "The remaining notes are on the crystal's structure and ground state.", "The gap in r²SCAN is typically 20 to 30% too narrow, by our tests."], "caution": "Some of these results are doubtful; see the notes after them.", "values": {"electron_frohlich_coupling": 3.1, "electron_polaron_binding_meV": 202, "electron_polaron_mass_m_e": 1.1, "hole_frohlich_coupling": 13.8, "hole_polaron_binding_meV": null, "hole_polaron_mass_m_e": null, "mean_longitudinal_polar_phonon_meV": 62}, "structure": {"cell": {"a": 5.328, "b": 6.484, "c": 9.432}, "sites": [["Na", "4a", 0.0433, 0.2206, 0.2286], ["H", "4a", 0.0053, 0.7311, 0.7836], ["H", "4a", 0.1578, 0.2174, 0.9377], ["H", "4a", 0.1799, 0.8985, 1.0018], ["H", "4a", 0.2166, 0.445, 0.5932], ["B", "4a", 0.0234, 0.5092, 0.9399], ["O", "4a", 0.1025, 0.7009, 0.8699], ["O", "4a", 0.1089, 0.5157, 0.0893], ["O", "4a", 0.1341, 0.3279, 0.8681], ["O", "4a", 0.2467, 0.0108, 0.0599]], "relaxed_in": "r²SCAN", "starting_structure": "a calculated one from the Open Quantum Materials Database"}, "ground_state": {"method": "r²SCAN", "program": "dft", "energy_above_hull_meV_per_atom": 0, "magnetic_order": "none"}, "notes_on_the_results": {"notes": ["ε∞ is 2.28 and ε₀ is 5.59, and 1/ε∞ − 1/ε₀, as a mean over directions, is 0.256. The longitudinal polar modes that screen most lie between 18 and 163 meV. One mean stands for them only roughly.", "Electrons, at Γ: the conductivity mass is 0.54, and α uses ⟨√m⟩² = 0.54. Summed over the polar modes, α is 3.10, and with a mean phonon of 62 meV the length √(ħ/2mω) is 10.7 Å. The polaron is bound by 202 meV, and its mass is 1.1.", "Holes, at a point near k = (0.31, 0.03, 0.39): the conductivity mass is 13, and α uses ⟨√m⟩² = 11, over 2 bands. Summed over the polar modes, α is 13.83, and with a mean phonon of 63 meV the length √(ħ/2mω) is 2.4 Å. The polaron is bound by 1450 meV, and its mass is 7800. The bands' mixing, which is left out, would make the polaron heavier. By direction and band, the masses run from about 3.8 to 27 or more, so one mass stands for them only roughly. The polaron's binding and mass count as no value, since so strongly coupled a carrier may well trap itself and hop, which a large polaron's model doesn't describe.", "Each band within 0.12 eV of an edge is calculated out to 0.4 Å⁻¹ from it, and interpolated smoothly between the calculated directions. The conductivity mass is from the carriers' mean squared speed in those bands, by Boltzmann's weights. Their kT is set to two fifths of the phonons' energy, so that a parabolic band's current would be carried at that energy.", "For the coupling and the range of masses, a band is taken as a parabola in each direction, which understates α and the polaron's mass where it flattens further out. Where it doesn't reach the phonons' energy, the parabola is fitted where it comes nearest to that, and is rough. In the coupling, a split-off band counts by its Boltzmann factor at 300 K, or is left out if it's over 0.04 eV away and flat in some direction. A polaron's mass is the conductivity mass times the factor that Feynman's whole solution gives for the ellipsoid that best fits its band."]}, "run_times": {"this_property": ["r²SCAN DFPT Γ-point phonons, permittivity and Born charges with their ground state (40 atoms, 36 k-points, further k-points of its own for the field's response): 2.0 min on 16 vCPUs (Intel Xeon).", "r²SCAN single point with band energies, 3 runs (40 atoms, 36 k-points): from 9 s (bands at 10 k-points) to 70 s (bands at 393 k-points) on 16 vCPUs (Intel Xeon), summing to 1.7 min.", "r²SCAN single point with band energies, 3 runs (40 atoms, 36 k-points): from 25 s (bands at 1 k-point) to 30 s (bands at 5 k-points) on 4 vCPUs (Intel Xeon), summing to 82 s.", "Together these used 65 vCPU-minutes."]}}